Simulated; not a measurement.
{"formula": "Ta5B6", "space_group": "Cmmm", "property": "optical response and colour of a metal", "method": {"name": "r²SCAN", "program": "dft", "known_error": "In our tests on 21 metals, its reflectance near 633 nm missed the measured one by 4 percentage points in the median, but by 19 to 28 in copper, TiN and AuAl₂, and in an earlier test by 38 in VN."}, "notes": ["The spectrum is that of independent particles, without local fields or spin–orbit coupling. The free electrons' damping isn't calculated, but taken as 0.1 eV. The transitions between bands are smeared by 0.1 eV, and their lifetimes, which would smooth peaks and dips, are left out.", "A reflectance is a flat surface's at normal incidence, and the colour is that of its mirror reflection in daylight. They and ε are means over polarisations. The film is free-standing and has that mean ε, and the sunlight is AM1.5G. The sphere is far smaller than the wavelength, and a value for a range is a mean over photon energy.", "The lowest plasmon is taken as the first energy at which ε₁ rises through zero with an ε₂ under 2, or under 5 if that zero is sharp. The strongest peak of energy loss can lie far higher. Over 8 eV ε₁ often grazes zero, so the plasmon can be many eV wide, and another zero could have counted. Its energy hasn't been tested against measurement."], "values": {"unscreened_plasma_energy_of_free_electrons_eV": 5.28, "least_unscreened_plasma_energy_over_polarisations_eV": 5.06, "polarisation_of_plasmon_and_onset": "none, as they are those of the mean ε", "lowest_plasmon_eV": 23.72, "interband_onset_eV": null, "reflectance_percent": {"450 nm": 47, "550 nm": 52, "633 nm": 57, "650 nm": 57}, "permittivity_at_633_nm": {"ε1": -2.0, "ε2": 21}, "interband_ε2": {"0.5 eV": 72, "0.75 eV": 49, "1 eV": 35, "1.25 eV": 28, "1.5 eV": 24, "2 eV": 20, "3 eV": 14, "5 eV": 12}, "plasmonic_quality_−ε1/ε2_at_633_nm": 0.09, "colour_CIELAB": {"L*": 78, "a*": 1, "b*": 6, "C*": 6}, "sunlight_absorbed_by_an_opaque_piece_percent": 40, "daylight_through_a_10_nm_film_percent": 24, "width_of_hyperbolic_range_eV": 0.0, "absorption_of_a_small_sphere_in_water_um2_per_um3": {"400 to 700 nm": 15, "700 to 1350 nm": 5.1}, "mean_interband_ε2_from_800_to_2500_nm": 39}, "structure": {"cell": {"a": 3.144, "b": 22.656, "c": 3.286}, "sites": [["Ta", "2a", 0, 0, 0], ["Ta", "4i", 0, 0.3857, 0], ["Ta", "4j", 0, 0.1944, 0.5], ["B", "4i", 0, 0.2733, 0], ["B", "4j", 0, 0.0825, 0.5], ["B", "4j", 0, 0.4604, 0.5]], "relaxed_in": "r²SCAN", "starting_structure": "a measured one from the Crystallography Open Database"}, "ground_state": {"method": "r²SCAN", "program": "dft", "energy_above_hull_meV_per_atom": 0, "magnetic_order": "none"}, "notes_on_the_results": {"notes": ["The free electrons' plasma energy is 5.28 eV (5.5 along a, 5.3 along b and 5.1 along c). The mean ε₁ first rises through zero at 2.51 eV, but with an ε₂ of 16 that is too damped to count as a plasmon. The lowest zero that is sharp, or has little loss, is the plasmon at 23.72 eV.", "The mean ε₂ of the transitions between bands is already over 1 at 0.3 eV, the lowest energy that is looked at, so no onset is given. A clear window, in which it stays under 1 just above the plasmon, is looked for only where the plasmon lies under 5 eV.", "At 633 nm, by axis, ε is −5.9 + 18i along a, −1.1 + 23i along b and 1.1 + 21i along c. Depending on the polarisation, it reflects 59% along a, 57% along b and 54% along c, a contrast of 6 points by the unrounded values.", "The absorption of a small sphere of it in water has no strong, clear peak between 0.5 and 5 eV, but rises to 39 μm² per μm³ by 5 eV. The sphere's plasmon needs ε₁ near −3.5 and a small ε₂.", "From 5.96 eV to 8 eV, the highest that is looked at, ε₁ is negative for one polarisation and positive for another, and that is the widest of several such stretches. But to count as hyperbolic it has to be larger in size than ε₂ in both, and no such range is 0.05 eV wide. Within that stretch it comes nearest at 6.52 eV, where ε is 1.8 + 9.5i along a, 0.85 + 8.5i along b and −2.0 + 10i along c."]}, "run_times": {"this_property": ["r²SCAN single point with independent-particle optics (11 atoms, 630 k-points, 65 empty bands): 18 min on 4 vCPUs (AMD EPYC)."]}}